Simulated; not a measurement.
{"formula": "TiCoNiSn", "space_group": "F-43m", "property": "orbital make-up of the electronic states", "method": {"name": "r²SCAN, with Löwdin's projections of the states", "program": "our DFT code", "known_error": "In our tests on 61 crystals, our DFT code and VASP agreed within 0.05 eV on a centre and 1 point on a share nine times in ten, but another choice of orbitals often changes a share by 10 to 60% of itself, and typically moves a centre by 0.1 eV, or by 0.3 for an early metal's d and 0.7 for a metal's p."}, "notes": ["Our DFT code projects the states on free atoms' orbitals, made orthogonal by Löwdin's method, and our own script averages over energy, so counts and shares are approximate.", "A shell's centre is the mean energy of the middle 80% of its filled states, over all its element's atoms, and its marks are the means around their 10% and 90% points. Its count includes its share of the bonds, so a formally empty shell has one too.", "Energies are from the Fermi level, and states are counted down to −12 eV, or −17 for Ti 3d, Sn 5s and Sn 5p. A shell may have gaps between its marks, so its centre is a mean and needn't be a level. Weight in a distant band can pull a mark far out, and the centre too.", "Densities of states are of both spins, and are converged to about 5%, except beside narrow peaks and in dips. Those at the Fermi level are averaged over about 0.1 eV, so beside a steep edge they take in its tail.", "The rest of the states lies in shells that aren't named, such as most elements' outer s, or in no orbital, as between the atoms. Most metals' empty p shells aren't projected on, so their neighbours' counts and shares take in part of that weight.", "These states are calculated without spin–orbit coupling, which would split Sn 5p.", "The remaining notes are on the crystal's structure and ground state.", "r²SCAN puts the magnetic metals Cr, Fe and Co too low in energy beside many of their compounds, so one that has been made can seem unstable, most of all where that element is among its competing phases.", "r²SCAN can give a metal moments that are too large, or that the real one lacks, and can choose the wrong order."], "caution": "The crystal's structure or ground state is in some doubt; see the notes after the results.", "values": {"filled_shells": {"Ti 3d": {"electrons_per_atom": 3.0, "centre_eV": -2.54, "lower_mark_eV": -5.3, "upper_mark_eV": -0.6}, "Co 3d": {"electrons_per_atom": 7.9, "centre_eV": -2.69, "lower_mark_eV": -4.3, "upper_mark_eV": -1.3}, "Ni 3d": {"electrons_per_atom": 8.9, "centre_eV": -2.47, "lower_mark_eV": -3.8, "upper_mark_eV": -1.2}, "Sn 5s": {"electrons_per_atom": 1.4, "centre_eV": -9.24, "lower_mark_eV": -10.5, "upper_mark_eV": -5.4}, "Sn 5p": {"electrons_per_atom": 3.3, "centre_eV": -4.44, "lower_mark_eV": -6.4, "upper_mark_eV": -1.7}}, "states_at_the_fermi_level_per_eV_per_atom": 0.51, "mean_states_per_eV_per_atom_in_ranges_from_the_fermi_level": {"−1.5 to 0 eV": 0.54, "−0.3 to 0 eV": 0.47, "0 to 0.3 eV": 0.78, "0 to 1.5 eV": 1.11}, "shares_at_the_fermi_level_percent": {"Ti 3d": 34, "Ni 3d": 30, "Co 3d": 24, "Sn 5p": 6, "Sn 5s": 1, "the rest": 6}, "states_at_the_fermi_level_per_eV_per_atom_of_its_element": {"Ti 3d": 0.7, "Co 3d": 0.48, "Ni 3d": 0.6, "Sn 5s": 0.011, "Sn 5p": 0.12}}, "structure": {"cell": {"a": 6.081}, "sites": [["Ti", "4a", 0, 0, 0], ["Co", "4c", 0.25, 0.25, 0.25], ["Ni", "4d", 0.75, 0.75, 0.75], ["Sn", "4b", 0.5, 0.5, 0.5]], "relaxed_in": "r²SCAN", "starting_structure": "a calculated one from the Materials Project"}, "ground_state": {"method": "r²SCAN", "program": "our DFT code", "energy_above_hull_meV_per_atom": 82, "magnetic_order": "antiferromagnetic"}, "notes_on_the_results": {"notes": ["Within 1.5 eV of the Fermi level the density of states, per eV and atom and averaged over about 0.1 eV, is highest (2.15) at +1.15 eV. It stays above half of that from +0.88 to +1.43 eV. Within 1.5 eV of the Fermi level it is lowest (0.24) at −0.55 eV.", "The remaining notes are on the crystal's structure and ground state.", "In its magnetic order, a distortion shifts atoms by up to 0.02 Å, which is averaged out in the structure that is given."]}, "run_times": {"this_property": ["Our DFT code, r²SCAN single point with density of states (8 atoms, 10×10×10 k-mesh, 18×18×18 k-mesh for the density of states, spin-polarised): 70 s on 16 vCPUs (AMD EPYC)."]}}